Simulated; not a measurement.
{"formula": "SrAu2O4", "space_group": "I4_1/a", "property": "Seebeck coefficient against doping and temperature", "of": {"carriers": "electrons"}, "method": {"name": "Boltzmann equation at a constant relaxation time, on HSE06's bands with spin–orbit coupling, as our own script fitted them to its levels and r²SCAN's", "program": "The DFT code and BoltzTraP2 26.3.1"}, "notes": ["BoltzTraP2 interpolated the bands from 64 k-points that symmetry leaves distinct, and misses further points near the edges by about 1 meV.", "Each mass is that of one parabolic band with as many electrons and the same conductivity or Seebeck coefficient.", "The values without an axis are for grains of all orientations side by side.", "While one sign of carrier conducts, the coefficient depends on how the relaxation time changes with energy, and not on its length. The second set of values has scattering in proportion to the density of states, which in doped crystals missed measurements by more, nearly always falling short, and sometimes had the wrong sign.", "The highest power factor is sought among the dopings of 10¹⁷ to 10²¹ per cm³ that give the coefficient the carriers' own sign, and leave the Fermi level within 0.5 eV of the gap.", "Doping only moves the Fermi level in the static crystal's bands, which is crude at 10²¹ per cm³. Phonon drag and polarons are left out, and whether the crystal can be so doped or so heated isn't calculated.", "The remaining notes are on the crystal's structure and ground state.", "In our tests on compounds of Rh, Ir, Pd, Pt or Au with oxygen or a halogen, the gap in r²SCAN was typically 30 to 50% narrower than HSE06's, which may itself be too wide.", "With spin–orbit coupling a gap in r²SCAN is usually too narrow, so it needn't be nearer the real one than the gap without."], "caution": "Some of these results are doubtful; see the notes after them.", "structure": {"origin_choice": 2, "cell": {"a": 6.213, "c": 10.188}, "sites": [["Sr", "4a", 0, 0.25, 0.125], ["Au", "8d", 0, 0, 0.5], ["O", "16f", 0.151, 0.4692, 0.3268]], "relaxed_in": "r²SCAN", "starting_structure": "a measured one from the Crystallography Open Database"}, "values": {"net_doping_per_cm3": [1e+18, 1e+19, 1e+20, 1e+21], "seebeck_coefficient_microvolt_per_K": {"300 K": [-650, -452, -256, -86], "600 K": [-722, -524, -326, -135], "900 K": [-756, -558, -360, -163]}, "seebeck_coefficient_with_scattering_by_density_of_states_microvolt_per_K": {"300 K": [-619, -421, -225, -58], "600 K": [-685, -487, -289, -97], "900 K": [-720, -522, -323, -126]}, "seebeck_coefficient_by_axis_microvolt_per_K": {"a": {"300 K": [-643, -445, -248, -77], "600 K": [-710, -511, -313, -120], "900 K": [-741, -542, -344, -145]}, "c": {"300 K": [-688, -490, -291, -114], "600 K": [-766, -568, -370, -175], "900 K": [-799, -600, -402, -202]}}, "conductivity_over_relaxation_time_1e18_per_ohm_m_s": {"300 K": [0.0097, 0.097, 0.97, 9.4], "600 K": [0.0091, 0.09, 0.9, 8.4], "900 K": [0.0077, 0.077, 0.76, 6.9]}, "conductivity_over_relaxation_time_by_axis_1e18_per_ohm_m_s": {"a": {"300 K": [0.012, 0.12, 1.2, 11], "600 K": [0.011, 0.11, 1.0, 9.1], "900 K": [0.0084, 0.084, 0.83, 7.1]}, "c": {"300 K": [0.0046, 0.047, 0.49, 6.5], "600 K": [0.006, 0.06, 0.61, 6.8], "900 K": [0.0063, 0.063, 0.63, 6.4]}}, "fermi_level_above_the_conduction_band_bottom_eV": {"300 K": [-0.14, -0.08, -0.01, 0.1], "600 K": [-0.32, -0.2, -0.08, 0.08], "900 K": [-0.53, -0.35, -0.17, 0.04]}, "conductivity_mass_in_electron_masses": {"300 K": [2.9, 2.9, 2.9, 3.0], "600 K": [3.1, 3.1, 3.1, 3.4], "900 K": [3.7, 3.7, 3.7, 4.1]}, "seebeck_mass_in_electron_masses": {"300 K": [3.4, 3.4, 3.3, 3.0], "600 K": [2.9, 2.9, 2.9, 2.6], "900 K": [2.6, 2.6, 2.5, 2.3]}, "highest_power_factor_over_relaxation_time_1e10_W_per_m_K2_s": {"300 K": 8.1, "600 K": 16, "900 K": 19}, "doping_at_that_power_factor_per_cm3": {"300 K": 4e+20, "600 K": 6e+20, "900 K": 8e+20}, "seebeck_coefficient_at_that_power_factor_microvolt_per_K": {"300 K": -151, "600 K": -172, "900 K": -186}, "gap_of_these_bands_eV": 3.14}, "ground_state": {"method": "r²SCAN", "program": "dft", "energy_above_hull_meV_per_atom": 0, "magnetic_order": "none"}, "notes_on_the_results": {"notes": ["The bands are r²SCAN's, corrected by a fit to HSE06's own levels at 35 k-points. Near the edges the fit misses a point that is left out of it by about 5 meV, on average.", "The bands have a gap of 3.14 eV, against a gap of 1.84 eV in r²SCAN with spin–orbit coupling.", "Within 0.3 eV of their bottom, the conduction bands have minima at Γ (one valley)."], "on_the_method": {"known_error": "In our only tests with gaps over 1 eV in r²SCAN, on three oxides and TiCoSb, whose gaps reach 2.2 eV, it fell short of all 14 measured coefficients, typically by a third."}}, "run_times": {"this_property": ["r²SCAN+SOC single point with band energies, 4 runs (14 atoms, 4×4×4 k-mesh): from 9 s (bands at 4 k-points) to 36 s (bands at 70 k-points) on 16 vCPUs, summing to 76 s.", "Gaussian-process model of a hybrid's correction to the bands, 3 runs: 1 s each on 4 vCPUs (AMD EPYC), summing to 3 s.", "HSE06+SOC single point with band energies, 2 runs (14 atoms, 16 k-points, light settings): 96 s (bands at 12 k-points) and 2.0 min (bands at 18 k-points) on 16 vCPUs (AMD EPYC).", "BoltzTraP2, band interpolation and Boltzmann transport (14 atoms, 13 bands, 64 irreducible k-points): 6 s on 4 vCPUs (AMD EPYC).", "BoltzTraP2, band interpolation and search for valleys (14 atoms, 13 bands, 64 irreducible k-points): 2 s on 4 vCPUs (AMD EPYC).", "Together these used 79 vCPU-minutes."]}}